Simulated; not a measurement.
{"formula": "VMnFe4Si2", "space_group": "R-3m", "property": "electric field gradients and quadrupole couplings", "method": {"name": "r²SCAN", "program": "dft", "known_error": "In our tests on 74 crystals, none a known magnet or with a U, 83 quadrupole couplings lay typically 10% from the measured ones, but small ones can be far off, and in four salts with nearly degenerate d orbitals Fe's Mössbauer splittings were mostly 1.6 to 3 times too large."}, "notes": ["The gradients are for atoms at rest. Vzz is the tensor's principal value of largest size. A coupling is the size of eQVzz/h, for the isotope's tabulated quadrupole moment Q (Stone, IAEA, INDC(NDS)-0833, 2021). A site's number counts its element's sites in the structure's order.", "The gradients are those of the magnetic state, whose order, uneven filling of the orbitals or slight distortion can give a site a gradient or an asymmetry that the structure's symmetry forbids. Where it makes a site's atoms differ, the largest is given. An NQR line leaves out the hyperfine field of that order, which would split it.", "The remaining notes are on the crystal's structure and ground state.", "r²SCAN puts the magnetic metals Cr, Fe and Co too low in energy beside many of their compounds, so one that has been made can seem unstable, most of all where that element is among its competing phases.", "r²SCAN can give a metal moments that are too large, or that the real one lacks, and can choose the wrong order."], "caution": "Some of these results are doubtful; see the notes after them.", "structure": {"cell": {"a": 3.938, "c": 19.319}, "sites": [["V", "3a", 0, 0, 0], ["Mn", "3b", 0, 0, 0.5], ["Fe", "6c", 0, 0, 0.1216], ["Fe", "6c", 0, 0, 0.3731], ["Si", "6c", 0, 0, 0.2476]], "relaxed_in": "r²SCAN", "starting_structure": "a calculated one from the Materials Project"}, "values": {"sites": {"V": {"Vzz_1e21_V_per_m2": -0.59, "asymmetry": 0.0, "Vzz_axis": "along c (towards a neighbouring Fe)", "isotope": "51V", "quadrupole_coupling_size_MHz": 0.742, "highest_NQR_line_MHz": 0.159}, "Mn": {"Vzz_1e21_V_per_m2": 0.73, "asymmetry": 0.0, "isotope": "55Mn", "quadrupole_coupling_size_MHz": 5.83, "highest_NQR_line_MHz": 1.75}, "Fe1": {"Vzz_1e21_V_per_m2": 2.94, "asymmetry": 0.0}, "Fe2": {"Vzz_1e21_V_per_m2": -1.26, "asymmetry": 0.0}, "Si": {"Vzz_1e21_V_per_m2": 0.38, "asymmetry": 0.0}}}, "ground_state": {"method": "r²SCAN", "program": "dft", "energy_above_hull_meV_per_atom": 41, "magnetic_order": "ferrimagnetic"}, "notes_on_the_results": {"notes": ["By Löwdin's projections, V's d orbitals hold 3.94 electrons, and dxy + dx²−y² − (dxz + dyz)/2 − dz² is −0.05, with z along the axis of Vzz. These counts move charge from anions to cations, so they compare only between sites with like neighbours, and to about 0.03 electron. A positive imbalance makes Vzz more positive, but uneven p orbitals, which aren't counted, often outweigh it.", "At Mn, Fe1, Fe2 and Si, a coarser mesh of k-points may change the gradient by up to a quarter, or by 0.04 × 10²¹ V/m² where it is small."]}, "run_times": {"this_property": ["r²SCAN single point with electric field gradients, 2 runs (8 atoms, spin-polarised): 31 s (2,048 k-points) and 84 s (5,324 k-points) on 16 vCPUs (AMD EPYC).", "r²SCAN single point (8 atoms, 1,600 k-points, spin-polarised): 36 s on 16 vCPUs (AMD EPYC).", "Together these used 40 vCPU-minutes."]}}